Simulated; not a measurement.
{"formula": "WMoSe4", "space_group": "P-6m2", "property": "piezoelectric response", "method": {"name": "r²SCAN+rVV10, from the Berry phases and stresses of strained cells, the Born charges and the vibrations at Γ, at 0 K, with the response to a field in r²SCAN", "program": "dft", "known_error": "In our tests of r²SCAN on three crystals like wurtzite, d₃₃ was 2 to 20% from the measured one, and a soft crystal's coefficients, or those whose electrons' and atoms' parts largely cancel, can be much further off."}, "notes": ["The coefficients are the independent ones of one domain, in Voigt's notation, with x along a and y in the plane of a and b. e is for a held strain, and d for a free crystal.", "The values leave out spin–orbit coupling."], "caution": "Some of these results are doubtful; see the notes after them.", "values": {"largest_longitudinal_e_C_per_m2": 0.09, "largest_longitudinal_d_pC_per_N": 0.6, "largest_shear_d_pC_per_N": 1.2, "size_of_hydrostatic_d_pC_per_N": 0.0, "largest_longitudinal_g_mV_m_per_N": 4.3, "largest_thickness_coupling_k2_percent": 0.0, "largest_shear_thickness_coupling_k2_percent": 0.1, "largest_clamped_film_e31f_C_per_m2": 0.11, "largest_harvesting_figure_GPa": 0.1, "e_C_per_m2": {"e22": 0.09}, "d_pC_per_N": {"d22": 0.6}, "elastic_constants_GPa": {"C11": 195, "C12": 44.3, "C13": 11.2, "C33": 48.1, "C44": 15.9}}, "structure": {"cell": {"a": 3.302, "c": 13.122}, "sites": [["W", "1a", 0, 0, 0], ["Mo", "1d", "1/3", "2/3", 0.5], ["Se", "2g", 0, 0, 0.3736], ["Se", "2h", "1/3", "2/3", 0.1269]], "relaxed_in": "r²SCAN+rVV10", "starting_structure": "a calculated one from the Alexandria database"}, "ground_state": {"method": "r²SCAN+rVV10", "program": "dft", "energy_above_hull_meV_per_atom": 1, "magnetic_order": "none"}, "notes_on_the_results": {"notes": ["The longitudinal e is largest in size along the lattice's [1 −1 0], at +0.09 C/m². Of that, +0.06 comes from the electrons with the atoms held, and +0.03 from the atoms' shifts.", "A plate's most nearly longitudinal thickness vibration has a coupling k² of under 0.1%, however the plate is cut. A shear thickness vibration's k² is up to 0.1%, with the normal along a. Its motion is along (x, y, z) = (0.00, 1.00, 0.00), with an e of 0.09 C/m² in size and a stiffness at zero field of 75.2 GPa. The static permittivity along that normal is 15.5.", "In a film that its substrate holds in the plane, the transverse coefficient e₃₁,f, which is the charge on its faces for a stretch in the plane, is up to 0.11 C/m² in size, with the film's normal along the lattice's [1 −1 0]. With that normal, e₃₁,f is −0.11 C/m² for a stretch along (x, y, z) = (0.50, 0.87, 0.00), against −0.01 for one across that. Of the −0.11, −0.08 comes from the electrons with the atoms held, and −0.03 from the atoms' shifts. The harvesting figure e₃₁,f²/ε is up to 0.1 GPa, with the normal along the lattice's [1 −1 0], where the film's relative permittivity is 15.5.", "In size, the largest longitudinal d is 0.6 pC/N, along the lattice's [1 −1 0]. The largest voltage coefficient g of a plate with electrodes on its faces, which is d over the free crystal's permittivity, both along its normal, is 4.3 mV m/N, along the lattice's [1 −1 0]. The largest shear coefficient of any cut is 1.2 pC/N in size, with the field along a, and the shear in a plane that contains the field. The crystal isn't polar, so an equal pressure on all sides gives no polarisation.", "No total e here reaches 0.1 C/m², and two programs' values can differ by 0.02 C/m², so e and the figures that follow from it are rough.", "The remaining notes are on the crystal's structure and ground state.", "At its size, the gap in r²SCAN+rVV10 is typically 20 to 40% too narrow, by our tests, and can be under half the real one."]}, "run_times": {"this_property": ["r²SCAN+rVV10 finite-difference Γ-point phonons with their ground state (6 atoms, 300 k-points): 36 s on 16 vCPUs (AMD EPYC).", "r²SCAN DFPT permittivity and Born charges with their ground state (6 atoms, 300 k-points, 300-point k-mesh for the density and further k-points of its own for the field's response): 19 s on 16 vCPUs (AMD EPYC).", "r²SCAN+rVV10 single point with Berry-phase polarisation, 5 runs (6 atoms, 300 k-points): 21 to 64 s each on 4 vCPUs (AMD EPYC), summing to 3.2 min.", "Together these used 27 vCPU-minutes."]}}